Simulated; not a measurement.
{"formula": "Bi2MnTe4", "space_group": "R-3m", "property": "relaxed structure and ground state", "method": {"name": "r²SCAN", "program": "dft", "spin_orbit_shift_from": {"band gap": "r²SCAN+SOC", "formation energy": "r²SCAN+SOC"}, "in_general": "The crystal is relaxed with density functional theory in a plane-wave PAW code, using r²SCAN, a meta-GGA functional, with spin. DFT starts from a learned potential's guess (PET-MAD or PET-OMat) where that lies near the starting structure, and from the starting structure too where the guess goes far. A few collinear magnetic orders are tried wherever a moment survives, and the relaxation keeps the starting symmetry unless such an order lowers it. All this is at 0 K, for perfectly ordered crystals, without zero-point energy, spin–orbit coupling, a Hubbard U or long-range dispersion forces."}, "values": {"volume_Å3_per_atom": 33.16, "density_g_per_cm3": 7.03, "formation_energy_eV_per_atom": -0.343, "cohesive_energy_eV_per_atom": 2.75, "band_gap_eV": 1.09, "least_direct_gap_eV": 1.21, "formation_energy_with_spin_orbit_eV_per_atom": -0.283, "band_gap_with_spin_orbit_eV": 0.16, "magnetic_order": "antiferromagnetic", "net_spin_moment_μB_per_formula_unit": 0.0, "largest_atomic_spin_moment_μB": 4.49}, "structure": {"cell": {"a": 4.337, "c": 42.743}, "sites": [["Bi", "6c", 0, 0, 0.42], ["Mn", "3a", 0, 0, 0], ["Te", "6c", 0, 0, 0.1271], ["Te", "6c", 0, 0, 0.2969]], "relaxed_in": "r²SCAN", "starting_structure": "a measured one from the Crystallography Open Database", "before_relaxation": {"space_group": "R-3m", "cell": {"a": 4.334, "c": 40.91}, "sites": [["Bi", "6c", 0, 0, 0.4249], ["Mn", "3a", 0, 0, 0], ["Te", "6c", 0, 0, 0.1333], ["Te", "6c", 0, 0, 0.2944]]}}, "measured": ["Measured at an unlisted temperature: a = 4.334 Å and c = 40.910 Å (Lee et al., CrystEngComm, 2013; COD 7210230). The relaxed volume is 4.6% larger. In the measured cell, the relaxed fractional coordinates put every atom within 0.26 Å of its measured place."], "notes_on_the_results": {"notes": ["Relaxed Bi₂MnTe₄: space group R-3m, 7 atoms in the primitive cell, 33.16 Å³ per atom, 7.03 g/cm³", "Neighbours: Bi has 6 Te (3 at 3.04 and 3 at 3.30 Å) [BiTe₆ octahedron, angles 82 to 93°]. Mn has 6 Te at 2.95 Å [MnTe₆ octahedron, angles 85 to 95°]. Te1 has 3 Bi at 3.04 Å. Te2 has 3 Mn at 2.95 Å and 3 Bi at 3.30 Å.", "The strongest bonds, judged by their lengths, form layers, and the shortest contact between those is Te–Te at 4.21 Å.", "DFT ends in this structure both from the starting structure and from a learned potential's guess.", "Formation energy: −0.343 eV per atom, from rhombohedral Bi (space group R-3m), antiferromagnetic δ-Mn (space group Im-3m, lower in r²SCAN than its usual form) and trigonal Te (space group P3_121).", "Magnetism: antiferromagnetic, with no net moment. Spins are parallel out to 13.01 Å, and opposed in all of the Mn–Mn pairs at 14.47 Å and in none at 15.02 Å. The spins form alternating (001) layers, 14.2 Å apart. The moments within atomic spheres, whose radii are about 0.4 of each atom's shortest bond and so grow with it, are Mn ±4.49, Te1 ±0.04 μB.", "This is the lowest state found from six collinear starts. On the structure relaxed from parallel spins, rougher runs with fewer k-points give the states these energies in meV per Mn, by the share of Mn–Mn pairs that are opposed: this order (none at 4.34 Å and all at 14.54 Å), −0.2; none at 4.34 Å and half at 14.54 Å, −0.1; parallel, 0; 1/3 at 4.34 Å and 1/6 at 14.54 Å, +0.4. With each relaxed and with the full k-points, this state lies 1.2 meV per Mn below parallel spins. The list leaves out further states, from +2.3 up.", "Band gap (r²SCAN): 1.09 eV, indirect. The least direct gap is 1.21 eV. That is in the zone of the magnetic cell, which is twice as large as the crystal's primitive cell and folds its bands.", "Band gap in r²SCAN, with spin–orbit coupling: 0.16 eV, against 1.09 eV without it. The gaps alone don't show whether the coupling has inverted the bands.", "Spin moments in μB with the coupling (and without it, on the same k-mesh), given without their signs, and started from the ground state's own along c: Mn 4.48 (4.49). Orbital moments aren't counted.", "In r²SCAN the coupling raises the formation energy by 0.060 eV per atom, to −0.283."]}, "run_times": {"this_calculation": ["r²SCAN single point, 11 runs (spin-polarised): from 15 s (7 atoms, 64 k-points, light settings) to 50 s (7 atoms, 256 k-points, light settings) on 4 vCPUs, summing to 4.7 min.", "r²SCAN single point, 3 runs (spin-polarised, light settings): from 10 s (14 atoms, 64 k-points) to 41 s (28 atoms, 64 k-points) on 16 vCPUs (AMD EPYC), summing to 70 s.", "r²SCAN relaxation, 2 runs (7 atoms, 49 k-points, spin-polarised): 1.8 min (6 steps) and 2.2 min (12 steps) on 4 vCPUs (Intel Xeon).", "r²SCAN relaxation, 3 runs (spin-polarised): from 28 s (7 atoms, 200 k-points, 7 steps) to 43 s (14 atoms, 100 k-points, 6 steps) on 16 vCPUs (AMD EPYC), summing to 1.8 min.", "r²SCAN single point with band energies, 3 runs (14 atoms, 100 k-points, spin-polarised): from 15 s (bands at 15 k-points) to 24 s (bands at 38 k-points) on 16 vCPUs (AMD EPYC), summing to 58 s.", "r²SCAN+SOC single point with band energies, 2 runs (14 atoms, 25 k-points): 2.0 min (bands at 9 k-points) and 6.0 min (with a search for the band edges over many further k-points) on 16 vCPUs (AMD EPYC).", "Together these used 3.8 vCPU-hours."]}}